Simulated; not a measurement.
{"formula": "BaGdCuSeS2", "space_group": "Cmcm", "property": "effective masses", "method": {"name": "r²SCAN+rVV10 without spin–orbit coupling or phonons, as the bare bands' conductivity masses, averaged over each edge's carriers at 300 K", "program": "The DFT code and BoltzTraP2 26.3.1", "known_error": "We have no test on magnets, whose masses depend strongly on the functional."}, "notes": ["A carrier's mass is the harmonic mean over directions.", "The distance to the next band is the least at one k-point, among the states within 0.1 eV of the edge.", "Spin–orbit coupling on its heavy atoms can change the masses markedly.", "The moments are held in their order, which a real crystal may have lost at 300 K. Another order, even of nearly the same energy, can halve or double a heavy mass.", "The remaining notes are on the crystal's structure and ground state.", "The gap in r²SCAN+rVV10 is typically 20 to 30% too narrow, by our tests.", "r²SCAN+rVV10 can choose the wrong magnetic order, or give one to a crystal that really has none."], "structure": {"cell": {"a": 4.064, "b": 13.668, "c": 10.553}, "sites": [["Ba", "4c", 0, 0.2447, 0.25], ["Gd", "4a", 0, 0, 0], ["Cu", "4c", 0, 0.5328, 0.25], ["Se", "4c", 0, 0.926, 0.25], ["S", "8f", 0, 0.371, 0.5689]], "relaxed_in": "r²SCAN+rVV10", "starting_structure": "a calculated one from the Open Quantum Materials Database"}, "values": {"electron_mass_mₑ": 0.69, "electron_masses_by_direction_mₑ": {"along a": 0.41, "along c": 1.0, "along b": 1.1}, "electron_density_of_states_mass_mₑ": 0.77, "effective_density_of_conduction_states_at_300_K_per_cm3": 1.7e+19, "distance_to_the_next_conduction_band_of_its_spin_eV": 0.39, "hole_mass_mₑ": 0.97, "hole_masses_by_direction_mₑ": {"along a": 0.51, "along c": 1.3, "along b": 2.9}, "hole_density_of_states_mass_mₑ": 1.1, "effective_density_of_valence_states_at_300_K_per_cm3": 3e+19, "distance_to_the_next_valence_band_of_its_spin_eV": 0.02}, "ground_state": {"method": "r²SCAN+rVV10", "program": "dft", "energy_above_hull_meV_per_atom": 22, "magnetic_order": "antiferromagnetic"}, "notes_on_the_results": {"notes": ["The magnetic cell is twice as large as the crystal's primitive cell. That folds the bands, so the next band can be the same one, brought from another wavevector."]}, "run_times": {"this_property": ["r²SCAN+rVV10 single point with band energies, 6 runs (24 atoms, 72 k-points, spin-polarised): from 60 s (bands at 32 k-points) to 4.5 min (bands at 320 k-points) on 16 vCPUs, summing to 15 min.", "BoltzTraP2, band interpolation and Boltzmann transport (24 atoms, 12 bands, 540 irreducible k-points): 13 s on 4 vCPUs (Intel Xeon).", "Together these used 4.0 vCPU-hours."]}}